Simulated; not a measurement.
{"formula": "ZrGeF6", "space_group": "Fm-3m", "property": "electronic permittivity and Born charges", "method": {"name": "HSE06 perturbation theory, with the ions held, on the structure from r²SCAN", "program": "dft", "known_error": "In our tests of HSE06 on 19 crystals without moments, the electronic permittivity was typically 2% from the measured one, and at worst 35% too low."}, "notes": ["The indices and the reflectance, at normal incidence, hold well below the gap and above the vibrations, and the polarisability is by Clausius and Mossotti's relation.", "Tensors have x along a and y in the plane of a and b, and a Born tensor is that of the atom at its site's listed position, with a row for each direction of the field.", "The structure's stability wasn't tested in HSE06.", "The remaining notes are on the crystal's structure and ground state.", "The gap of a halide in r²SCAN is typically 25 to 35% too narrow, by our tests."], "caution": "The crystal's structure or ground state is in some doubt; see the notes after the results.", "structure": {"cell": {"a": 8.504}, "sites": [["Zr", "4a", 0, 0, 0], ["Ge", "4b", 0.5, 0.5, 0.5], ["F", "24e", 0.2371, 0, 0]], "relaxed_in": "r²SCAN", "starting_structure": "a calculated one from the Alexandria database"}, "values": {"electronic_permittivity": 2.27, "refractive_index": 1.51, "principal_refractive_indices": [1.506, 1.506, 1.506], "birefringence": 0.0, "reflectance_below_the_gap": 0.041, "electronic_polarisability_Å3_per_formula_unit": 10.9, "electronic_permittivity_tensor": [[2.27, 0, 0], [0, 2.27, 0], [0, 0, 2.27]], "born_charges_e": [{"site": "Zr", "mean": 5.22}, {"site": "Ge", "mean": 3.5}, {"site": "F", "mean": -1.45, "tensor": [[-3.31, 0, 0], [0, -0.52, 0], [0, 0, -0.52]]}]}, "ground_state": {"method": "r²SCAN", "program": "dft", "energy_above_hull_meV_per_atom": 119, "magnetic_order": "none"}, "notes_on_the_results": {"notes": ["The remaining notes are on the crystal's structure and ground state.", "Another structure of this formula, one built by analogy with a form of ZrSnF₆, in space group P2/c, lies 106 meV per atom below the crystal."]}, "run_times": {"this_property": ["HSE06 single point (8 atoms, 16 k-points): 3 s on 16 vCPUs (AMD EPYC).", "HSE06 DFPT permittivity and Born charges with their ground state (8 atoms, 16 k-points, 144-point k-mesh for the field's response in a reduced basis, 384-point k-mesh for the sum of the electric susceptibility, 2×2×2 k-mesh for the exact exchange in that response): 11 min on 16 vCPUs (Intel Xeon).", "Together these used 2.9 vCPU-hours."]}}